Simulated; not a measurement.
{"formula": "TlCu2MnTe4", "space_group": "I-42m", "property": "magnetic ground state among collinear orders", "method": {"name": "r²SCAN+rVV10", "program": "dft", "known_error": "On metals of V to Ni other than oxides and halides in our tests, it told rightly whether a magnet has a net moment or is an antiferromagnet in 82 of 96, made strong magnets' net moments 14% too large on average, and gave moments to 13 of 22 that have no magnetic order. Its competing phases and elements may have used any of our builds. Put on one zero, their energies agreed within 0.13 meV per atom in nine of ten, but about one magnetic run in fifty ended in another state."}, "notes": ["The moments are spins alone, and a site's is that within a sphere whose radius is about 0.4 of its atom's shortest bond.", "The values with spin–orbit coupling rest on a further run, with no atom moved and the spins started along c. All the others leave it out.", "The polarisation is averaged over about 0.1 eV.", "r²SCAN+rVV10 can give a metal moments that are too large, or that the real one lacks, and can choose the wrong order."], "caution": "Some of these results are doubtful; see the notes after them.", "values": {"magnetic_order": "ferromagnetic", "kind_of_order_is_decided_in_this_method": true, "net_moment_μB_per_formula_unit": 4.0, "magnetisation_T": 0.2, "site_moments_μB": {"Cu": -0.09, "Mn": 4.14, "Te": -0.05}, "spin_polarisation_at_fermi_level_percent": 99, "whole_band_gap_of_the_insulating_spin_eV": 0.41, "with_spin_orbit": {"sizes_of_spin_moments_μB": {"Mn": 4.15}, "net_spin_moment_μB_per_formula_unit": 4.06}, "without_it_on_the_same_k_points": {"sizes_of_spin_moments_μB": {"Mn": 4.14}, "net_spin_moment_μB_per_formula_unit": 4.0}, "list_of_orders": [{"order": "parallel spins", "energy_meV_per_magnetic_atom": 0}, {"order": "spins opposed in all of the Mn–Mn pairs at 6.14 Å and half at 7.51 Å", "energy_meV_per_magnetic_atom": 29}, {"order": "spins opposed in half of the Mn–Mn pairs at 6.14 Å and 1/4 at 7.51 Å", "energy_meV_per_magnetic_atom": 31}, {"order": "spins opposed in half of the Mn–Mn pairs at 6.14 Å and half at 7.51 Å", "energy_meV_per_magnetic_atom": 48}]}, "structure": {"cell": {"a": 6.14, "c": 12.263}, "sites": [["Tl", "2a", 0, 0, 0], ["Cu", "4d", 0, 0.5, 0.25], ["Mn", "2b", 0, 0, 0.5], ["Te", "8i", 0.2344, 0.2344, 0.3596]], "relaxed_in": "r²SCAN+rVV10", "starting_structure": "a calculated one from the Alexandria database"}, "ground_state": {"method": "r²SCAN+rVV10", "program": "dft", "energy_above_hull_meV_per_atom": 62}, "notes_on_the_results": {"notes": ["By their coarse meshes of k-points, the list's energies can be several meV off.", "This is the lowest state found from seven collinear starts. The list's distances and energies, per Mn, are from rougher runs with fewer k-points, on the structure relaxed from parallel spins. With the two compared states relaxed and with the full k-points, the best other state lies 43 meV per Mn higher. The list leaves out further states, from +75 up.", "The Mn ions lie on a symmetry axis and, by a rough count from the net moment, may have their d level partly filled. Uniform strains that split it led to no clearly lower state, but no run started from a Jahn–Teller distortion that alternates from ion to ion. So r²SCAN+rVV10 could have missed a gap that needs such a distortion, or an order of the orbitals or charges.", "It is a half-metal, with its gap in the minority spin."]}}